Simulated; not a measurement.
{"formula": "Sc3SiN", "space_group": "Cmcm", "property": "plasma frequency and Fermi velocity", "method": {"name": "r²SCAN", "program": "The DFT code and BoltzTraP2 26.3.1", "known_error": "In our tests on 28 metals, its plasma frequencies missed the measured ones by 13% in the median and were mostly too high, most of all in the magnets Fe and FeSn, at 1.7 and 2.6 times the measured."}, "notes": ["BoltzTraP2 interpolated the bands from 464 irreducible k-points. The sums over the Fermi surface are at 300 K, without spin–orbit coupling. The plasma frequency is Drude's, unscreened. All electrons are taken to have one mean free path λ, which isn't calculated. Correlations that make electrons heavier are left out.", "These are the figures of the magnetic order that is given, and can change much with that order."], "structure": {"cell": {"a": 3.324, "b": 11.378, "c": 8.66}, "sites": [["Sc", "4c", 0, 0.0486, 0.25], ["Sc", "8f", 0, 0.3734, 0.0462], ["Si", "4c", 0, 0.7448, 0.25], ["N", "4a", 0, 0, 0]], "relaxed_in": "r²SCAN", "starting_structure": "a calculated one from the Alexandria database"}, "values": {"plasma_frequency_eV": 3.11, "rms_fermi_velocity_1e5_m_per_s": 3.27, "resistivity_times_mean_free_path_1e-16_ohm_m2": 19.3, "lowest_plasma_frequency_eV": 1.47, "highest_plasma_frequency_eV": 4.92, "resistivity_times_mean_free_path_along_best_axis_1e-16_ohm_m2": 8.55, "resistivity_times_mean_free_path_along_worst_axis_1e-16_ohm_m2": 60.7}, "ground_state": {"method": "r²SCAN", "program": "dft", "energy_above_hull_meV_per_atom": 69, "magnetic_order": "antiferromagnetic"}, "notes_on_the_results": {"notes": ["The plasma frequency is 4.92 eV along a, 1.61 along c and 1.47 along b, with a root mean square of 3.11. On their own k-mesh, these sums have 0.57 states per eV and atom at the Fermi level.", "The resistivity times λ is 8.55 × 10⁻¹⁶ Ω m² along a, 45.3 along c and 60.7 along b, with a harmonic mean of 19.3.", "The remaining notes are on the crystal's structure and ground state.", "Each spin is spread over several atoms or lies between them. The spin density's absolute value adds up to 0.85 μB per formula unit, and the moments within atomic spheres, without their signs, to 0.28. The state that counts as parallel spins has a net moment of 0.40 μB per formula unit. DFT often gives a metal weak moments that the real one lacks, so this one's may not be real."]}, "run_times": {"this_property": ["r²SCAN single point with band energies, 5 runs (20 atoms, 320 k-points, spin-polarised): from 65 s (bands at 180 k-points) to 4.7 min (bands at 320 k-points) on 16 vCPUs (Intel Xeon), summing to 14 min.", "BoltzTraP2, band interpolation and Boltzmann transport, 3 runs (20 atoms): from 5 s (22 bands, 62 irreducible k-points) to 10 s (24 bands, 464 irreducible k-points) on 4 vCPUs (AMD EPYC), summing to 20 s.", "Together these used 3.6 vCPU-hours."]}}